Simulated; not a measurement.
{"formula": "Ga4SiO8", "space_group": "C2/m", "property": "Seebeck coefficient against doping and temperature", "of": {"carriers": "electrons"}, "method": {"name": "Boltzmann equation at a constant relaxation time, on HSE06's bands with spin–orbit coupling, as our own script fitted them to its levels and r²SCAN's", "program": "The DFT code and BoltzTraP2 26.3.1", "known_error": "In our only tests with gaps over 1 eV in r²SCAN, on three oxides and TiCoSb, whose gaps reach 2.2 eV, it fell short of all 14 measured coefficients, typically by a third."}, "notes": ["BoltzTraP2 interpolated the bands from 172 k-points that symmetry leaves distinct, and misses further points near the edges by about 1 meV.", "Each mass is that of one parabolic band with as many electrons and the same conductivity or Seebeck coefficient.", "The values without an axis are for grains of all orientations side by side. In so low a symmetry the axes are the conductivity's principal ones, which are found anew at each doping and temperature.", "While one sign of carrier conducts, the coefficient depends on how the relaxation time changes with energy, and not on its length. The second set of values has scattering in proportion to the density of states, which in doped crystals missed measurements by more, nearly always falling short, and sometimes had the wrong sign.", "The highest power factor is sought among the dopings of 10¹⁷ to 10²¹ per cm³ that give the coefficient the carriers' own sign, and leave the Fermi level within 0.5 eV of the gap.", "Doping only moves the Fermi level in the static crystal's bands, which is crude at 10²¹ per cm³. Phonon drag and polarons are left out, and whether the crystal can be so doped or so heated isn't calculated.", "The remaining notes are on the crystal's structure and ground state.", "The gap in r²SCAN is typically 20 to 30% too narrow, by our tests."], "caution": "Some of these results are doubtful; see the notes after them.", "structure": {"cell": {"a": 12.291, "b": 2.942, "c": 9.311, "beta": 126.2}, "sites": [["Ga", "4i", 0.2435, 0, 0.6434], ["Ga", "4i", 0.461, 0, 0.2774], ["Si", "2a", 0, 0, 0], ["O", "4i", 0.1156, 0, 0.7031], ["O", "4i", 0.1523, 0, 0.2066], ["O", "4i", 0.3544, 0, 0.5367], ["O", "4i", 0.4447, 0, 0.0681]], "relaxed_in": "r²SCAN", "starting_structure": "a calculated one from the Alexandria database"}, "values": {"net_doping_per_cm3": [1e+18, 1e+19, 1e+20, 1e+21], "seebeck_coefficient_microvolt_per_K": {"300 K": [-350, -165, -46, null], "600 K": [-440, -246, -89, null], "900 K": [-493, -298, -124, null]}, "seebeck_coefficient_with_scattering_by_density_of_states_microvolt_per_K": {"300 K": [-301, -126, -27, null], "600 K": [-390, -201, -57, null], "900 K": [-442, -249, -84, null]}, "seebeck_coefficient_by_axis_microvolt_per_K": {"best conducting": {"300 K": [-350, -165, -46, null], "600 K": [-440, -247, -89, null], "900 K": [-494, -298, -125, null]}, "second": {"300 K": [-349, -165, -46, null], "600 K": [-440, -246, -89, null], "900 K": [-493, -298, -124, null]}, "third": {"300 K": [-349, -165, -46, null], "600 K": [-439, -246, -88, null], "900 K": [-492, -297, -123, null]}}, "conductivity_over_relaxation_time_1e18_per_ohm_m_s": {"300 K": [0.085, 0.84, 7.9, null], "600 K": [0.083, 0.82, 7.8, null], "900 K": [0.081, 0.8, 7.6, null]}, "conductivity_over_relaxation_time_by_axis_1e18_per_ohm_m_s": {"best conducting": {"300 K": [0.092, 0.92, 8.6, null], "600 K": [0.09, 0.9, 8.5, null], "900 K": [0.088, 0.87, 8.4, null]}, "second": {"300 K": [0.088, 0.87, 8.2, null], "600 K": [0.086, 0.85, 8.1, null], "900 K": [0.083, 0.83, 7.9, null]}, "third": {"300 K": [0.075, 0.74, 6.9, null], "600 K": [0.073, 0.72, 6.8, null], "900 K": [0.071, 0.7, 6.6, null]}}, "fermi_level_above_the_conduction_band_bottom_eV": {"300 K": [-0.04, 0.04, 0.23, null], "600 K": [-0.13, 0.0, 0.22, null], "900 K": [-0.25, -0.06, 0.2, null]}, "conductivity_mass_in_electron_masses": {"300 K": [0.33, 0.33, 0.36, null], "600 K": [0.34, 0.34, 0.36, null], "900 K": [0.35, 0.35, 0.37, null]}, "seebeck_mass_in_electron_masses": {"300 K": [0.33, 0.33, 0.33, null], "600 K": [0.33, 0.33, 0.34, null], "900 K": [0.33, 0.33, 0.34, null]}, "highest_power_factor_over_relaxation_time_1e10_W_per_m_K2_s": {"300 K": 2.4, "600 K": 6.6, "900 K": 12}, "doping_at_that_power_factor_per_cm3": {"300 K": 2e+19, "600 K": 5e+19, "900 K": 9e+19}, "seebeck_coefficient_at_that_power_factor_microvolt_per_K": {"300 K": -131, "600 K": -133, "900 K": -134}, "gap_of_these_bands_eV": 4.59}, "ground_state": {"method": "r²SCAN", "program": "dft", "energy_above_hull_meV_per_atom": 65, "magnetic_order": "none"}, "notes_on_the_results": {"notes": ["The bands are r²SCAN's, corrected by a fit to HSE06's own levels at 43 k-points. Near the edges the fit misses a point that is left out of it by about 3 meV, on average.", "The bands have a gap of 4.59 eV, against a gap of 3.41 eV in r²SCAN with spin–orbit coupling.", "Within 0.3 eV of their bottom, the conduction bands have minima at Γ (one valley).", "A null Seebeck coefficient at one doping is where the Fermi level would lie over 0.5 eV beyond the gap, which wasn't calculated."]}, "run_times": {"this_property": ["r²SCAN+SOC single point with band energies, 5 runs (13 atoms, 81 k-points): from 8 s (bands at 4 k-points) to 17 s (bands at 88 k-points) on 16 vCPUs (AMD EPYC), summing to 64 s.", "Gaussian-process model of a hybrid's correction to the bands, 3 runs: 1 s each on 4 vCPUs (AMD EPYC), summing to 3 s.", "HSE06+SOC single point with band energies, 2 runs (13 atoms, 36 k-points, light settings): 45 s (bands at 12 k-points) and 51 s (bands at 18 k-points) on 16 vCPUs (AMD EPYC).", "BoltzTraP2, band interpolation and Boltzmann transport (13 atoms, 8 bands, 172 irreducible k-points): 8 s on 4 vCPUs (AMD EPYC).", "BoltzTraP2, band interpolation and search for valleys (13 atoms, 8 bands, 172 irreducible k-points): 4 s on 4 vCPUs (AMD EPYC).", "Together these used 44 vCPU-minutes."]}}